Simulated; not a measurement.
{"formula": "Ge2TeS", "space_group": "P2_1/m", "property": "large polarons", "method": {"name": "r²SCAN, by Fröhlich's model and Feynman's solution of it, from the band masses, the Born charges and the vibrations at Γ", "program": "dft", "known_error": "In our tests on six simple semiconductors and halides, the electrons' coupling lay within 20% of the value that follows from measurements in five (listed by Devreese, arXiv:cond-mat/0004497) and was half of it in CuCl (whose measured phonon we took from memory), and holes, edges of d or f bands and compounds of Pb, Bi or Po weren't tested."}, "notes": ["Spin–orbit coupling is left out. Where an edge is made of the levels of Te, other than s levels, it can change that carrier's mass severalfold, and the other values change with the mass.", "Masses are in electron masses, at the polar phonons' energy from each band edge, and α is the Fröhlich coupling. The model leaves out short-range forces, which can trap a carrier whatever its α.", "Here k is in the reciprocal vectors of the cell that is given."], "caution": "Some of these results are doubtful; see the notes after them.", "structure": {"cell": {"a": 5.981, "b": 4.016, "c": 8.498, "beta": 98.33}, "sites": [["Ge", "2e", 0.226, 0.25, 0.4589], ["Ge", "2e", 0.2253, 0.25, 0.9159], ["Te", "2e", 0.7213, 0.25, 0.8564], ["S", "2e", 0.8316, 0.25, 0.3676]], "relaxed_in": "r²SCAN", "starting_structure": "a calculated one from the Alexandria database"}, "values": {"electron_frohlich_coupling": null, "electron_polaron_binding_meV": null, "electron_polaron_mass_m_e": null, "hole_frohlich_coupling": null, "hole_polaron_binding_meV": null, "hole_polaron_mass_m_e": null, "mean_longitudinal_polar_phonon_meV": null}, "ground_state": {"method": "r²SCAN", "program": "dft", "energy_above_hull_meV_per_atom": 106, "magnetic_order": "none"}, "notes_on_the_results": {"notes": ["A polar vibration is so soft that the coupling depends on small errors in the forces. The lowest polar one lies at 9 cm⁻¹, and its kinetic energy is 76% Ge and 23% Te. Adding (2.5 meV)² to the square of each vibration's energy changes the coupling by more than our limit of 8%.", "ε∞ is 23.54 and ε₀ is too large to be sure of, and 1/ε∞ − 1/ε₀, as a mean over directions, is 0.0419. The longitudinal polar modes that screen most lie between 4 and 29 meV. One mean stands for them only roughly. Of all this, only ε∞ counts as a value.", "Electrons, at the zone-boundary point k = (0.5, 0, −0.5): the conductivity mass is 0.33, and α uses ⟨√m⟩² = 0.47. Summed over the polar modes, α is 1.04, and with a mean phonon of 13 meV the length √(ħ/2mω) is 25.1 Å. The polaron is bound by 13.7 meV, and its mass is 0.42. With the band's anisotropy, the coupling is taken to add to the polaron's mass as α = 1.38 would in a round band. By direction and band, the masses run from about 0.13 to 1.3 or more, so one mass stands for them only roughly. None of these numbers for the electrons counts as a value, since they rest on that soft vibration.", "Holes, at a point near k = (0.32, 0, 0.14): the conductivity mass is 0.17, and α uses ⟨√m⟩² = 0.18. Summed over the polar modes, α is 0.63, and with a mean phonon of 13 meV the length √(ħ/2mω) is 40.9 Å. The polaron is bound by 8.2 meV, and its mass is 0.19. By direction and band, the masses run from about 0.12 to 0.38 or more, so one mass stands for them only roughly. Another valley at a point near k = (0.38, 0.16, −0.33), 0.13 eV further from the gap, is left out. None of these numbers for the holes counts as a value, since they rest on that soft vibration.", "The lowest vibration at Γ, at 9 cm⁻¹, is too near zero to tell whether the crystal would distort.", "With so narrow a calculated gap, ε∞ and a light band's mass can be far off, and the polarons' values with them.", "The remaining notes are on the crystal's structure and ground state.", "Without spin–orbit coupling, a narrow gap in r²SCAN of a compound of Sb, Te, Hg or Tl can be too wide as well as too narrow."]}, "run_times": {"this_property": ["r²SCAN DFPT Γ-point phonons, permittivity and Born charges with their ground state (8 atoms, 120 k-points, 500-point k-mesh for the density and further k-points of its own for the field's response): 13 min on 4 vCPUs (AMD EPYC 9R14).", "r²SCAN DFPT Γ-point phonons with their ground state (8 atoms, 420 k-points): 5 s on one H100 GPU.", "r²SCAN single point with band energies, 2 runs (8 atoms, 120 k-points): 10 s (bands at 105 k-points) and 13 s (bands at 197 k-points) on 16 vCPUs (AMD EPYC).", "r²SCAN single point with band energies, 5 runs (8 atoms, 120 k-points): from 13 s (bands at 1 k-point) to 16 s (bands at 30 k-points) on 4 vCPUs (AMD EPYC), summing to 73 s.", "Together these used 61 vCPU-minutes and 5 s of an H100."]}}